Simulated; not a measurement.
{"formula": "MgMnCr2Se6", "space_group": "R3", "property": "orbital make-up of the electronic states", "method": {"name": "r²SCAN, with Löwdin's projections of the states", "program": "our DFT code", "known_error": "In our tests on 61 crystals, our DFT code and VASP agreed within 0.05 eV on a centre and 1 point on a share nine times in ten, but another choice of orbitals often changes a share by 10 to 60% of itself, and typically moves a centre by 0.1 eV, or by 0.3 for an early metal's d and 0.7 for a metal's p."}, "notes": ["Our DFT code projects the states on free atoms' orbitals, made orthogonal by Löwdin's method, and our own script averages over energy, so counts and shares are approximate.", "A shell's centre is the mean energy of the middle 80% of its filled states, over all its element's atoms, and its marks are the means around their 10% and 90% points. Its count includes its share of the bonds, so a formally empty shell has one too.", "Energies are from the Fermi level, and states are counted down to −12 eV, or −17 for Cr 3d and Se 4p. A shell may have gaps between its marks, so its centre is a mean and needn't be a level. Weight in a distant band can pull a mark far out, and the centre too.", "Densities of states are of both spins, and are converged to about 5%, except beside narrow peaks and in dips. Those at the Fermi level are averaged over about 0.1 eV, so beside a steep edge they take in its tail.", "The rest of the states lies in shells that aren't named, such as most elements' outer s, or in no orbital, as between the atoms. Most metals' empty p shells aren't projected on, so their neighbours' counts and shares take in part of that weight.", "These states are calculated without spin–orbit coupling, which would split Se 4p.", "The remaining notes are on the crystal's structure and ground state.", "r²SCAN can give a metal moments that are too large, or that the real one lacks, and can choose the wrong order."], "caution": "Some of these results are doubtful; see the notes after them.", "values": {"filled_shells": {"Mn 3d": {"electrons_per_atom": 5.3, "centre_eV": -3.79, "lower_mark_eV": -5.0, "upper_mark_eV": -2.2}, "Cr 3d": {"electrons_per_atom": 4.7, "centre_eV": -2.56, "lower_mark_eV": -5.0, "upper_mark_eV": -1.3}, "Se 4p": {"electrons_per_atom": 4.7, "centre_eV": -3.1, "lower_mark_eV": -5.3, "upper_mark_eV": -1.1}}, "states_at_the_fermi_level_per_eV_per_atom": 0.035, "mean_states_per_eV_per_atom_in_ranges_from_the_fermi_level": {"−1.5 to 0 eV": 0.49, "−0.3 to 0 eV": 0.029, "0 to 0.3 eV": 0.33, "0 to 1.5 eV": 0.46}, "shares_at_the_fermi_level_percent": {"Se 4p": 50, "Cr 3d": 27, "Mn 3d": 15, "the rest": 8}, "states_at_the_fermi_level_per_eV_per_atom_of_its_element": {"Mn 3d": 0.052, "Cr 3d": 0.047, "Se 4p": 0.029}}, "structure": {"cell": {"a": 6.44, "c": 17.253}, "sites": [["Mg", "3a", 0, 0, 0], ["Mn", "3a", 0, 0, 0.4903], ["Cr", "3a", 0, 0, 0.3007], ["Cr", "3a", 0, 0, 0.8065], ["Se", "9b", 0.0178, 0.6706, 0.5628], ["Se", "9b", 0.0213, 0.3743, 0.0656]], "relaxed_in": "r²SCAN", "starting_structure": "a calculated one from the Alexandria database"}, "ground_state": {"method": "r²SCAN", "program": "our DFT code", "energy_above_hull_meV_per_atom": 88, "magnetic_order": "ferromagnetic"}, "notes_on_the_results": {"notes": ["Averaged over about 0.1 eV, the curve that gives the ranges' means has 0.095 at its own Fermi level, so the figures at the Fermi level depend much on how the states are smeared and sampled.", "Within 1.5 eV of the Fermi level the density of states, per eV and atom and averaged over about 0.1 eV, is highest (1.04) at +1.20 eV. Within 1.5 eV of the Fermi level it is lowest (0.024) at −0.10 eV.", "The remaining notes are on the crystal's structure and ground state.", "The ground state's bands, in r²SCAN, touch or overlap only slightly, and that functional can close a real gap."]}, "run_times": {"this_property": ["Our DFT code, r²SCAN single point with density of states (10 atoms, 7×7×7 k-mesh, 13×13×13 k-mesh for the density of states, spin-polarised): 2.5 min on 16 vCPUs (AMD EPYC)."]}}